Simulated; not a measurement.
{"formula": "Ca3HfZr2N6", "space_group": "C2/m", "property": "point defect", "of": {"defect": "Al on Hf's site"}, "method": {"name": "r²SCAN supercell at one k-point, searched from several starting structures in PBEsol, corrected for its size, and set against HSE06's band edges", "program": "VASP 6.6.1, with our DFT code for the band edges and the permittivity, and pydefect 0.10.1 for the correction", "known_error": "Twenty-four acceptors' levels were 0.26 eV from measured ones on average, and mostly too deep; formation energies were 0.5 eV off for Schottky and Frenkel pairs, nearly all in halides, and a like calculation of neutral oxygen vacancies was 0.8 eV off."}, "notes": ["Charges from +3 to −1 were calculated, in a supercell of 72 atoms whose images lie 9.9 Å apart. There, at one mean-value k-point, away from Γ, VASP relaxed 16 defect structures with PBEsol, and then, with r²SCAN, the best at each charge that the defect held. A relaxation stops, often at its first step in the second functional, once it is predicted to gain under 4 meV more in the first or 8 meV in the second, and that gain is counted. One that runs out of steps may have up to 50 meV left. The size correction (after Kumagai and Oba) uses a static permittivity of 29 to 93 by axis.", "N₂ is taken as no richer than at 1000 K and 1 bar, and all else is at 0 K."], "caution": "Some of these results are doubtful; see the notes after them.", "structure": {"cell": {"a": 14.691, "b": 3.3, "c": 6.767, "beta": 105.31}, "sites": [["Ca", "2a", 0, 0, 0], ["Ca", "4i", 0.3335, 0, 0.6664], ["Hf", "2c", 0, 0, 0.5], ["Zr", "4i", 0.3337, 0, 0.1672], ["N", "4i", 0.1578, 0, 0.6016], ["N", "4i", 0.1744, 0, 0.0638], ["N", "4i", 0.4927, 0, 0.2718]], "relaxed_in": "r²SCAN", "starting_structure": "a calculated one from the Alexandria database"}, "values": {"host_band_gap_eV": 1.41, "stable_charges": [3, -1], "transition_levels": [{"charges": "+3/-1", "above_valence_band_eV": 0.24, "below_conduction_band_eV": 1.17}], "formation_energy_with_fermi_level_at_valence_band_top_eV": {"+3": 2.15, "+2": 2.6, "+1": 3.57, "-1": 3.13}, "formation_energy_with_fermi_level_in_mid_gap_eV": 2.42, "growth_for_these_energies": {"favours_the_defect": "most", "chemical_potentials_from_elements_at_0_K_eV": {"Al": -2.23, "Hf": -4.03}, "in_equilibrium_with": ["N₂ gas at 1000 K and 1 bar", "solid CaHfN₂ from the Materials Project", "solid Ca₃Al₃N₅ from the Materials Project"]}}, "ground_state": {"method": "r²SCAN", "program": "our DFT code", "energy_above_hull_meV_per_atom": 1, "magnetic_order": "none"}, "notes_on_the_results": {"notes": ["Aligned by the mean electrostatic potential, HSE06's valence-band top lies 0.45 eV below r²SCAN's, and its conduction-band bottom 0.12 eV above r²SCAN's, whose gap is 0.85 eV with the supercell's settings. These values leave out spin–orbit coupling, which narrows the ground state's gap by 0.02 eV. Unless it is said below, a deep level stays put while those edges move, so its depth changes by that edge's shift.", "The level (+3/−1) takes more than one electron at once (negative U), and there the charge +2 lies 0.20 eV higher, +1 lies 0.93 eV higher and 0 lies 0.24 eV higher by a hydrogen-like estimate.", "At a charge of −1, it has 6 N at 2.20 to 2.28 Å, where Hf had 6 N at 2.24 Å. At a charge of +3, it has 4 N at 1.86 to 1.95 Å, where Hf had 6 N at 2.24 Å (of which 2 N are now 2.77 Å away), and lies 0.6 Å off the site, and one N atom has moved 1.9 Å off its site, and two N have formed a bond of 1.30 Å.", "That near the valence-band top, and at so high a charge, (+3/−1) may not lie in the gap at all, given the error of the correction for the cell's size.", "The level (+3/−1) lies inside r²SCAN's own valence band, and would leave the gap if it moved with that edge to HSE06's. This Al has no valence electron left to give once the defect's charge is −1, so at +3 the further holes are on the host's atoms. Only the nearest neighbours are listed, so longer bonds may be left out.", "The remaining notes are on the crystal's structure and ground state.", "At its size, the gap in r²SCAN is typically 20 to 40% too narrow, by our tests, and can be under half the real one."]}, "run_times": {"this_property": ["Our DFT code, r²SCAN single point (12 atoms, 64 k-points): 11 s on 4 vCPUs (AMD EPYC).", "Our DFT code, HSE06 single point with band energies (12 atoms, 96 k-points, bands at 2 k-points): 52 min on 16 vCPUs (AMD EPYC).", "Our DFT code, r²SCAN single point with band energies (12 atoms, 135 k-points, bands at 4 k-points): 20 s on 4 vCPUs (Intel Xeon).", "Our DFT code, r²SCAN DFPT Γ-point phonons, permittivity and Born charges with their ground state (12 atoms, 160 k-points, further k-points of its own for the field's response): 89 s on 16 vCPUs (AMD EPYC).", "pydefect, finite-size charge corrections, 19 runs: 2 to 4 s each on 4 vCPUs, summing to 49 s.", "Its runs, timed or not, include those on the perfect crystal, and any on an element, but not those behind its hull of competing phases."]}}